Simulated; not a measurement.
{"formula": "Li10Zn3Ge4O16", "space_group": "P1", "property": "band gap", "method": {"name": "HSE06, without phonons or spin–orbit coupling, but for the values that name the coupling", "program": "dft", "known_error": "In our tests on crystals other than halides to which it gave 4 to 6 eV, HSE06 missed 14 measured band gaps by 0.4 eV on average, nearly always too narrow, and 28 edges of absorption by as much, either way."}, "caution": "The crystal's structure or ground state is in some doubt; see the notes after the results.", "values": {"band_gap_eV": 5.21, "gap_type": "direct", "valence_top_at": "Γ", "conduction_bottom_at": "Γ", "least_direct_gap_eV": 5.21, "band_gap_with_spin_orbit_eV": 5.21}, "structure": {"cell": {"a": 5.175, "b": 6.303, "c": 10.817, "alpha": 89.91, "beta": 90.3, "gamma": 89.98}, "sites": [["Li", "1a", 0, 0, 0], ["Li", "1a", -0.0012, 0.2436, 0.7628], ["Li", "1a", 0.1171, 0.4976, 0.5044], ["Li", "1a", 0.1495, 0.2621, 0.2732], ["Li", "1a", 0.4311, 0.9709, 0.1756], ["Li", "1a", 0.4692, 0.5193, 0.1781], ["Li", "1a", 0.4881, 0.7448, 0.415], ["Li", "1a", 0.61, 0.7637, 0.9235], ["Li", "1a", 0.6209, 0.994, 0.6747], ["Li", "1a", 0.7703, 0.1904, 0.1513], ["Zn", "1a", -0.005, 0.5047, 1.0052], ["Zn", "1a", 0.122, 0.0043, 0.506], ["Zn", "1a", 0.619, 0.5011, 0.6723], ["Ge", "1a", 0.1223, 0.7473, 0.7522], ["Ge", "1a", 0.49, 0.2506, 0.9289], ["Ge", "1a", 0.6232, 0.2479, 0.4235], ["Ge", "1a", 0.9588, 0.7605, 0.2547], ["O", "1a", 0.0048, 0.7564, 0.9038], ["O", "1a", 0.0067, 0.5203, 0.6759], ["O", "1a", 0.009, 0.9757, 0.676], ["O", "1a", 0.0612, 0.9954, 0.1788], ["O", "1a", 0.0846, 0.5296, 0.1787], ["O", "1a", 0.0941, 0.75, 0.4043], ["O", "1a", 0.1476, 0.2554, 0.928], ["O", "1a", 0.4635, 0.7457, 0.7552], ["O", "1a", 0.5043, 0.473, 0.5024], ["O", "1a", 0.5084, 0.0228, 0.5034], ["O", "1a", 0.5179, 0.2487, 0.2693], ["O", "1a", 0.605, 0.2459, 0.7769], ["O", "1a", 0.6064, 0.4759, 0.0098], ["O", "1a", 0.6048, 0.0342, 0.0148], ["O", "1a", 0.6235, 0.7527, 0.2546], ["O", "1a", 0.9648, 0.2512, 0.4276]], "relaxed_in": "r²SCAN", "starting_structure": "a calculated one from the Materials Project"}, "ground_state": {"method": "r²SCAN", "program": "dft", "energy_above_hull_meV_per_atom": 14, "band_gap_eV": 3.96, "magnetic_order": "none"}, "notes_on_the_results": {"notes": ["Spin–orbit coupling doesn't change the gap in r²SCAN on this structure, and so is taken not to change HSE06's.", "The remaining notes are on the crystal's structure and ground state.", "Learned potentials relaxed some other structures of this formula and put them higher, and DFT didn't calculate them, so one may still be lower."]}, "run_times": {"this_property": ["HSE06 single point with band energies (33 atoms, 18 k-points, bands at 7 k-points): 55 s on 16 vCPUs (Intel Xeon).", "r²SCAN+SOC single point with band energies (33 atoms, 30 k-points, with a search for the band edges over many further k-points): 3.1 min on 16 vCPUs (Intel Xeon).", "Together these used 64 vCPU-minutes.", "Of these, the runs added for a study of the band edges with spin–orbit coupling (methods run: r²SCAN+SOC) used 49 vCPU-minutes.", "A calculation may also rest on runs that weren't added for it."]}}